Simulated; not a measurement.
{"formula": "CsCo2RhCl8", "space_group": "R-3", "property": "effective masses", "method": {"name": "r²SCAN+U+rVV10 without spin–orbit coupling or phonons, as the bare bands' conductivity masses, averaged over each edge's carriers at 300 K", "program": "The DFT code and BoltzTraP2 26.3.1"}, "notes": ["A carrier's mass is the harmonic mean over directions.", "The distance to the next band is the least at one k-point, among the states within 0.1 eV of the edge.", "A density-of-states mass is that of one band with both spins which would hold as many carriers.", "The moments are held in their order, which a real crystal may have lost at 300 K. Another order, even of nearly the same energy, can halve or double a heavy mass.", "These masses can depend strongly on the U, and with the same U two codes differed by a quarter in one of our tests. Real carriers in such a crystal may hop as small polarons, which are left out.", "Coordinates of k are in the reciprocal axes of the conventional cell.", "The remaining notes are on the crystal's structure and ground state.", "In our tests on five chlorides and bromides, the gap in r²SCAN with a U was up to 1.5 eV too narrow.", "r²SCAN+U+rVV10 can choose the wrong magnetic order, or give one to a crystal that really has none."], "caution": "Some of these results are doubtful; see the notes after them.", "values": {"electron_mass_mₑ": 14, "electron_masses_by_direction_mₑ": {"in the ab plane": 13, "along c": 17}, "electron_density_of_states_mass_mₑ": 9.5, "effective_density_of_conduction_states_at_300_K_per_cm3": 7.3e+20, "conduction_bottom_at": "zone-boundary point k = (0, 0.5, 1)", "distance_to_the_next_conduction_band_of_its_spin_eV": 0.0, "distance_to_the_conduction_bottom_of_the_other_spin_eV": 0.13, "hole_mass_mₑ": 5.7, "hole_masses_by_direction_mₑ": {"in the ab plane": 4.8, "along c": 9.4}, "hole_density_of_states_mass_mₑ": 10, "effective_density_of_valence_states_at_300_K_per_cm3": 7.9e+20, "valence_top_at": "near k = (0.67, −0.36, 0.63)", "distance_to_the_next_valence_band_of_its_spin_eV": 0.01, "distance_to_the_valence_top_of_the_other_spin_eV": 0.02}, "structure": {"cell": {"a": 6.141, "c": 27.09}, "sites": [["Cs", "3a", 0, 0, 0], ["Co", "6c", 0, 0, 0.2383], ["Rh", "3b", 0, 0, 0.5], ["Cl", "6c", 0, 0, 0.3198], ["Cl", "18f", 0.0248, 0.3233, 0.5502]], "relaxed_in": "r²SCAN+U+rVV10 (U = 2.3 eV on Co)", "starting_structure": "a calculated one from the Alexandria database"}, "ground_state": {"method": "r²SCAN+U+rVV10", "program": "dft", "energy_above_hull_meV_per_atom": 65, "magnetic_order": "ferromagnetic", "kind_of_order_is_decided_in_this_method": false}, "notes_on_the_results": {"notes": ["HSE06 puts the valence top at Γ, so the holes' masses may differ from these.", "The remaining notes are on the crystal's structure and ground state.", "The magnetic order is undecided, since the lowest states are too close to rank with confidence."], "on_the_method": {"known_error": "We have no test on magnets or on bands as narrow as its electrons' and holes', whose masses depend strongly on the functional and the U, and whose real carriers often hop as small polarons."}}, "run_times": {"this_property": ["r²SCAN+U+rVV10 single point with band energies, 6 runs (12 atoms, 200 k-points, spin-polarised): from 10 s (bands at 1 k-point) to 52 s (bands at 320 k-points) on 16 vCPUs, summing to 3.4 min.", "BoltzTraP2, band interpolation and Boltzmann transport (12 atoms, 14 bands, 537 irreducible k-points): 8 s on 4 vCPUs (Intel Xeon).", "Together these used 54 vCPU-minutes."]}}